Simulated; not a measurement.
{"material": "amorphous Hf₀.₉Si₀.₁O₂ on 4H-SiC", "family": "amorphous insulators on GaN and silicon carbide", "design": {"channel": "4H-SiC", "host": "Hf", "guest": "Si", "share": 0.1, "nitrogen": 0}, "what": "band alignment of amorphous Hf₀.₉Si₀.₁O₂ on 4H-SiC(0001)", "method": "The line-up is the mean of 10 stacks in r²SCAN, and the insulator's edges are the median of 6 vibrating cells in dielectric-dependent PBE0. All were quenched with the learned potential PET-MAD. The channel's edges are HSE06's, with spin–orbit coupling. The code is our DFT code, but for the channel's lattice and spin–orbit shift and the permittivity, which are VASP's. The interfaces are abrupt, with no interlayer. A stack has a gap if r²SCAN gives it over 0.3 eV at its one k-point. The others are averaged in, and the barriers are unsound if they are the majority. The optical permittivity is from r²SCAN in VASP.", "check_against_measurements": {"summary": "Barriers for holes were compared with 18 photoemission values from three groups, mostly of simple oxides on GaN. A change of insulator within one group's values was 0.63 eV off, against 1.03 eV for predicting no change, but among the metal oxides alone it was hardly better than predicting no change. Barriers for electrons failed the same check (1.6 eV off, no better than no change), and oxynitrides, the interface's own dipole and the other properties are unchecked.", "properties": {"barrier for holes": {"bar": "missed, with an error in a change of 0.63 eV, where 0.5 was allowed and predicting no change gives 1.03", "least_change_taken_as_resolved": "0.65 eV"}}, "failed": {"barrier for electrons": "an error in a change of 1.63 eV, against a bar of 0.50 and 1.60 for predicting no change"}}, "known_limit": "Against 12 measured cases on GaN and SiC, ten of this method's conduction edges were within about 0.8 eV, as often high as low. MgO's was about 3 eV too low, and that of an oxide of Al and Ti 1.5 eV too high. So a change in the barrier for electrons between insulators was no better than predicting none.", "caveats": ["By our own rule, a cell is partly crystallised if its cations' strongest Bragg peak is over half a perfect crystal's. Glassy ones have 0.15 to 0.4 of it, and some lie between.", "The hybrid's gaps of these glasses can miss those of real films by about 2 eV either way. Silica's is 9.9 eV against a measured 8.9 (Afanas'ev and Stesmans, 2000), and MgO's barriers on GaN are 2.3 eV for holes and 0.1 for electrons, against a measured 1.2 and 2.8 (Supardan and colleagues, 2019)."], "against_photoemission": "This very pair wasn't compared. In the check's HfO₂ on 4H-SiC, the insulator's conduction edge over the channel's valence edge is 0.23 eV above one group's measured value, and the barrier for holes is 0.57 eV above one group's measured value. This design may miss by another amount.", "percent_of_stacks_with_a_gap": 100.0, "channel_gap_ev": 3.137, "values": {"electron_barrier_ev": 1.1, "hole_barrier_ev": 2.24, "insulator_gap_ev": 6.477, "density_g_cm3": 8.129, "optical_permittivity": 3.819}, "standard_errors_of_sampling": {"electron_barrier_ev": 0.122, "hole_barrier_ev": 0.091, "insulator_gap_ev": 0.126, "density_g_cm3": 0.129, "optical_permittivity": 0.066}, "partly_crystallised_but_counted_with_the_rest": {"stacks": "0 of 10", "cells_of_the_glass": "0 of 6"}, "definitions": "The barrier for holes is the channel's valence edge less the insulator's, and that for electrons is the insulator's conduction edge less the channel's. By our own rule, the glass's valence edge passes over one filled level for every 20 anions, which in oxides usually puts it 0.2 to 0.7 eV under the highest, and with nitrogen can put it further. Its conduction edge passes over up to as many empty levels that are spread over fewer than ten atoms.", "run_times": ["r²SCAN and HSE06 on the channel's crystal in our DFT code (8 atoms): 8 s on 16 vCPUs (Intel Xeon).", "melt, quench and vibrations of the glass with PET-MAD, 6 runs (99 atoms): 1,576 to 2,757 s each on 4 vCPUs (AMD EPYC).", "r²SCAN relaxation of the glass in our DFT code, 6 runs (99 atoms): 158 to 299 s each on 16 vCPUs (AMD EPYC, Intel Xeon).", "levels of the glass in our DFT code, once with HSE06 and twice with dielectric-dependent PBE0, 6 runs (99 atoms): 419 to 753 s each on 16 vCPUs (AMD EPYC, Intel Xeon).", "melt and quench of the insulator on the channel with PET-MAD, 10 runs (273 atoms): 605 to 1,688 s each on 16 vCPUs (AMD EPYC, Intel Xeon).", "r²SCAN relaxation of the stack in our DFT code, 10 runs (369 atoms): 255 to 599 s each on 16 vCPUs (Intel Xeon)."]}